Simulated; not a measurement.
{"formula": "Er2Mg2Ru", "space_group": "I4/mmm", "property": "plasma frequency and Fermi velocity", "method": {"name": "r²SCAN", "program": "Our DFT code and BoltzTraP2 26.3.1", "known_error": "In our tests on 28 metals, its plasma frequencies missed the measured ones by 13% in the median and were mostly too high, most of all in the magnets Fe and FeSn, at 1.7 and 2.6 times the measured."}, "notes": ["BoltzTraP2 interpolated the bands from 456 irreducible k-points. The sums over the Fermi surface are at 300 K, without spin–orbit coupling. The plasma frequency is Drude's, unscreened. All electrons are taken to have one mean free path λ, which isn't calculated. Correlations that make electrons heavier are left out.", "The remaining notes are on the crystal's structure and ground state.", "Er is calculated as trivalent, with its 4f electrons held in the core, so their moment and levels are left out. Its PAW file is pslibrary's, regenerated with an added f projector that was set by agreement with VASP."], "values": {"plasma_frequency_eV": 4.63, "rms_fermi_velocity_1e5_m_per_s": 6.44, "resistivity_times_mean_free_path_1e-16_ohm_m2": 15.5, "lowest_plasma_frequency_eV": 4.29, "highest_plasma_frequency_eV": 5.25, "resistivity_times_mean_free_path_along_best_axis_1e-16_ohm_m2": 11.6, "resistivity_times_mean_free_path_along_worst_axis_1e-16_ohm_m2": 18.7}, "structure": {"cell": {"a": 3.38, "c": 20.193}, "sites": [["Er", "4e", 0, 0, 0.4201], ["Mg", "4e", 0, 0, 0.2021], ["Ru", "2a", 0, 0, 0]], "relaxed_in": "r²SCAN", "starting_structure": "a calculated one from the Materials Project"}, "ground_state": {"method": "r²SCAN", "program": "our DFT code", "energy_above_hull_meV_per_atom": 0, "magnetic_order_without_4f_moments": "none"}, "notes_on_the_results": {"notes": ["The plasma frequency is 4.29 eV in the ab plane and 5.25 along c, with a root mean square of 4.63.", "The resistivity times λ is 18.7 × 10⁻¹⁶ Ω m² in the ab plane and 11.6 along c, with a harmonic mean of 15.5."]}, "run_times": {"this_property": ["Our DFT code, r²SCAN single point with band energies, 4 runs (5 atoms, 400 k-points): from 10 s (bands at 72 k-points) to 20 s (bands at 320 k-points) on 4 vCPUs (AMD EPYC), summing to 59 s.", "Our DFT code, r²SCAN single point with band energies (5 atoms, 400 k-points, bands at 456 k-points): 10 s on 16 vCPUs (AMD EPYC).", "BoltzTraP2, band interpolation and Boltzmann transport, 3 runs (5 atoms, 4 bands): from 9 s (198 irreducible k-points) to 11 s (456 irreducible k-points) on 4 vCPUs (Intel Xeon), summing to 30 s.", "Together these used 8.6 vCPU-minutes."]}}